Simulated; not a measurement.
{"formula": "Pt8Al21", "space_group": "I4_1/a", "property": "surface energy and work function", "of": {"face": "(1 0 0)", "termination": "half a plane of Al, with Al at 0.12 Å and Al at 0.69 Å beneath it as cut"}, "method": {"name": "r²SCAN on a slab", "program": "dft", "known_error": "In our r²SCAN tests, work functions were 0.2 eV too low on average and up to 0.7 (37 faces of 16 crystals), and five elements' mean surface energies within 21% of measurement; compounds' are untested."}, "notes": ["The surface stress is rough: in our test on one face of a metal, it went from 0.8 to 1.9 N/m with the mesh and the thickness.", "The cut leaves half of one plane on each side, and a face that ends in a whole plane can have very different values.", "The cut breaks 33.2 Al–Al (2.65 to 3.10 Å) and 20.2 Pt–Al (2.56 to 2.70 Å) bonds per nm², for the two new faces together.", "The slab is bare and stoichiometric. A learned potential (PET-OMat) chose its cut and starting positions, from which r²SCAN relaxed it. A reconstruction may have been missed, and no other thickness was tried.", "The values leave out spin–orbit coupling."], "caution": "Some of these results are doubtful; see the notes after them.", "values": {"surface_energy_J_per_m2": 1.46, "work_function_eV": 4.27, "tensile_surface_stress_averaged_over_directions_N_per_m": 2.0, "outer_atoms_move_out_from_slab_middle_A": {"Al": -0.4}}, "structure": {"origin_choice": 2, "cell": {"a": 12.962, "c": 10.687}, "sites": [["Pt", "16f", 0.093, 0.119, 0.9704], ["Pt", "16f", 0.0984, 0.4648, 0.6671], ["Al", "4a", 0, 0.25, 0.125], ["Al", "16f", 0.0095, 0.4682, 0.1458], ["Al", "16f", 0.0531, 0.1599, 0.7242], ["Al", "16f", 0.0683, 0.1579, 0.3536], ["Al", "16f", 0.0885, 0.498, 0.4271], ["Al", "16f", 0.2094, 0.0307, 0.1502]], "relaxed_in": "r²SCAN", "starting_structure": "a calculated one from the Materials Project", "slab": {"atoms": 116, "thickness_A": 13.0, "surface_cell": {"a": 10.69, "b": 12.96, "gamma": 90.0}}}, "ground_state": {"method": "r²SCAN", "program": "dft", "energy_above_hull_meV_per_atom": 0, "magnetic_order": "none"}, "notes_on_the_results": {"notes": ["Relaxing moves Al atoms by up to 1.8 Å, so the values are of a face that has rearranged, and may no longer end as it was cut.", "Another cut of this face gives 1.41 J/m², as the mean of its two sides."]}, "run_times": {"this_property": ["The learned potential PET-OMat, first guess at the structure, which DFT may not use (58 atoms): 22 s on 4 vCPUs (Intel Xeon).", "The learned potential PET-OMat, screening and relaxations of candidate slabs, 8 runs: from 7 s (at most 112 atoms) to 8.7 min (at most 200 atoms, 12 faces) on 16 vCPUs, summing to 15 min.", "r²SCAN relaxation in a fixed cell, 6 runs (116 atoms, cell with vacuum): from 1.9 min (16 k-points, 5 steps) to 4.9 min (12 k-points, 14 steps) on 16 vCPUs (AMD EPYC), summing to 19 min.", "r²SCAN single point, 9 runs: from 2.3 min (116 atoms, 36 k-points, cell with vacuum) to 5.8 min (116 atoms, 30 k-points, cell with vacuum) on 16 vCPUs, summing to 30 min.", "Together these used 17 vCPU-hours.", "These runs were for 6 cuts of its faces together."]}}